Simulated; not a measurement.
{"formula": "Hg2CdSe2S", "space_group": "Cmc2_1", "property": "effective masses", "method": {"name": "r²SCAN+rVV10 without spin–orbit coupling or phonons, as the bare bands' conductivity masses, averaged over each edge's carriers at 300 K", "program": "The DFT code and BoltzTraP2 26.3.1", "known_error": "Our tests don't cover masses that fail their checks, or that are from a gap under 0.1 eV."}, "notes": ["Carrier masses, by BoltzTraP2 on the DFT code's bands in r²SCAN+rVV10 without spin–orbit coupling, whose gap is 0.09 eV. They are averaged over the carriers in all of a band edge's valleys at 300 K, with one relaxation time. The figures in these notes are only a guide, and aren't given as values."], "caution": "Some of these results are doubtful; see the notes after them.", "values": {"electron_mass_mₑ": null, "hole_mass_mₑ": null}, "structure": {"cell": {"a": 12.823, "b": 7.397, "c": 6.99}, "sites": [["Hg", "8b", 0.1622, 0.1732, 0], ["Cd", "4a", 0, 0.3433, 0.4815], ["Se", "8b", 0.1637, 0.1685, 0.618], ["S", "4a", 0, 0.3398, 0.1191]], "relaxed_in": "r²SCAN+rVV10", "starting_structure": "a calculated one from the Alexandria database"}, "ground_state": {"method": "r²SCAN+rVV10", "program": "dft", "energy_above_hull_meV_per_atom": 39, "magnetic_order": "none"}, "notes_on_the_results": {"notes": ["Electrons, whose edge lies at Γ: 0.026 mₑ along a, 0.028 along b and 0.036 along c, with a harmonic mean of 0.029. Their density-of-states mass, with all bands and valleys, is 0.023 mₑ. At the edge's own wavevector, the next band lies 1.63 eV higher. Among the states within 0.1 eV of the edge, that vertical distance falls to about 1.54 eV.", "Holes, whose edge lies at Γ: 0.78 mₑ along a, 0.84 along b and 1.21 along c, with a harmonic mean of 0.91. Their density-of-states mass, with all bands and valleys, is 1.20 mₑ. At the edge's own wavevector, the next band lies 0.01 eV lower. Among the states within 0.1 eV of the edge, that vertical distance falls to zero.", "With a gap under 0.1 eV the masses are unsure, since a slight error in the levels could close it, or change a light mass greatly.", "The remaining notes are on the crystal's structure and ground state.", "In r²SCAN+rVV10, a gap as narrow as this crystal's is often half the real one, or less."]}, "run_times": {"this_property": ["r²SCAN+rVV10 single point with band energies, 6 runs (12 atoms, 144 k-points): from 22 s (bands at 39 k-points) to 46 s (bands at 320 k-points) on 16 vCPUs, summing to 3.2 min.", "BoltzTraP2, band interpolation and Boltzmann transport (12 atoms, 5 bands, 270 irreducible k-points): 10 s on 4 vCPUs (Intel Xeon).", "Together these used 52 vCPU-minutes."]}}